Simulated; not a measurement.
{"formula": "MgC2", "space_group": "P4_2/mnm", "property": "core-level shift in X-ray photoemission", "of": {"line": "Mg 2p", "reference": "magnesium, in space group 194"}, "method": {"name": "r²SCAN without spin–orbit coupling, with a core electron taken out of one atom in a supercell of 48 atoms, and the valence electrons relaxed (ΔSCF). Our own script subtracts the reference crystal's result", "program": "VASP 6.6.1, with our DFT code and pydefect 0.10.1 for a charged supercell's images", "known_error": "In our tests on 31 lines of mostly covalent crystals with a gap and no oxygen or halogen, it missed the measured shifts by 0.3 eV on average, usually too high, and by about 0.9 in diamond, AlN and ZnS, while in ionic oxides most shifts were about 1 eV too high."}, "notes": ["The hole leaves the supercell charged. The screening part includes a correction of +0.63 eV for its periodic images, with the electrons' permittivity of 3.5 to 4.1 that our DFT code gives in r²SCAN.", "Counted from the valence band's top, as the known error's measurements of such crystals are too, a shift tells as much of that top as of the atom's charge. Counted from the Fermi level, as most spectra are, the line would lie higher by up to that top's real distance from the conduction band. The top is r²SCAN's, whose error differs between kinds of state, so a small shift between two crystals with unlike tops may be the functional's.", "A positive shift is a higher binding energy than the reference's. The initial-state part is from the level's depth in the ground state, and the screening part is positive where the hole is screened less well than in the reference. Satellites, vibrations and surfaces are left out.", "The level's depth is from the crystal's own cell, and the screening part from two runs of the supercell with the same settings, with the hole and without. There the hole's atom is a species of its own, and the others may have softer PAW files.", "The reference was calculated at its measured structure.", "The remaining notes are on the crystal's structure and ground state.", "The gap in r²SCAN is typically 20 to 30% too narrow, by our tests."], "structure": {"cell": {"a": 3.936, "c": 4.935}, "sites": [["Mg", "2a", 0, 0, 0], ["C", "4f", 0.3882, 0.3882, 0]], "relaxed_in": "r²SCAN", "starting_structure": "a calculated one from the Materials Project"}, "values": {"binding_energy_from_the_valence_band_top_eV": 48.86, "binding_energy_shift_eV": -0.64, "initial_state_part_eV": -2.64, "screening_part_eV": 2.0, "counted_from": "the valence band's top", "reference_counted_from": "the Fermi level"}, "ground_state": {"method": "r²SCAN", "program": "our DFT code", "energy_above_hull_meV_per_atom": 310, "magnetic_order": "none"}, "run_times": {"this_property": ["Our DFT code, r²SCAN DFPT permittivity and Born charges with their ground state (6 atoms, 256 k-points, further k-points of its own for the field's response): 10 s on 4 vCPUs (AMD EPYC).", "pydefect, image-charge correction: 2 s on 4 vCPUs (AMD EPYC).", "Its runs, timed or not, include those on its reference."]}}